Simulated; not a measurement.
{"formula": "CePd2In4", "space_group": "Pnma", "property": "Bader charges", "method": {"name": "r²SCAN, with Bader's analysis of the density", "program": "our DFT code", "known_error": "In our tests on over 100 crystals, our DFT code's and VASP's mean charges of an element differed by 0.01 e in the median, and by about 0.3 e at most, in perchlorates, where our DFT code's match a calculation with all the electrons."}, "notes": ["Sites are numbered by element in the order of the structure's list, and are given only where an element's atoms differ by 0.05 e or more.", "A Bader charge is not an oxidation state: in a salt it's usually smaller, and in an alloy it also counts how the atoms share the space.", "Our own script averages the atoms' charges, and gives any maximum of the density on a bond between two like atoms of a non-metal or metalloid to those atoms.", "The remaining notes are on the crystal's structure and ground state.", "r²SCAN leaves the 4f electron of trivalent Ce at the Fermi level, which can make an insulator a metal. A partly filled 4f shell has several states in r²SCAN, and a calculation can end in one that is up to 0.1 eV per atom above the lowest.", "r²SCAN can give a metal moments that are too large, or that the real one lacks, and can choose the wrong order."], "caution": "Some of these results are doubtful; see the notes after them.", "structure": {"cell": {"a": 18.555, "b": 4.618, "c": 7.159}, "sites": [["Ce", "4c", 0.139, 0.25, 0.0212], ["Pd", "4c", 0.2168, 0.25, 0.5325], ["Pd", "4c", 0.4616, 0.25, 0.7448], ["In", "4c", 0.071, 0.25, 0.495], ["In", "4c", 0.3067, 0.25, 0.233], ["In", "4c", 0.3148, 0.25, 0.8233], ["In", "4c", 0.465, 0.25, 0.343]], "relaxed_in": "r²SCAN", "starting_structure": "a calculated one from the Materials Project"}, "values": {"mean_charges_e": null}, "ground_state": {"method": "r²SCAN", "program": "our DFT code", "energy_above_hull_meV_per_atom": 0, "magnetic_order": "antiferromagnetic"}, "notes_on_the_results": {"notes": ["A run for this analysis departs from the ground state's: a moment differs by 2.02 μB. So one of the two isn't converged, or they are in different states. For that reason its figures, which follow, don't count as the crystal's values.", "Bader charges, in e, as each element's mean: Ce +1.39, Pd −0.99 and In +0.15.", "Where an element's atoms differ, their charges by site are: In1 +0.37, In2 +0.03, In3 +0.14 and In4 +0.06.", "The atoms' regions have mean volumes, in Å³, of: Ce 22.2, Pd 22.3 and In 21.7."]}, "run_times": {"this_property": ["Our DFT code, r²SCAN single point with Bader charges, with its SCF unconverged (56 atoms, 80 k-points, spin-polarised): 66 min on 16 vCPUs (AMD EPYC).", "Our DFT code, r²SCAN single point with Bader charges (56 atoms, 80 k-points, spin-polarised): 21 min on 32 vCPUs (AMD EPYC).", "Together these used 29 vCPU-hours."]}}